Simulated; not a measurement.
{"material": "MoTeS on WTeS", "family": "stacked monolayers of transition-metal dichalcogenides", "design": {"first": "WTeS", "second": "MoTeS"}, "what": "The band offsets of one monolayer on another. The barrier for an electron is the second sheet's conduction edge less the first's, and for a hole the first's valence edge less the second's. Where a sheet's two faces are of different elements, the one named last faces the other sheet. A polar sheet's free structure may be given either way up. No sheet's stability was tested. Structures are Cartesian, in Å.", "method": "Each free sheet is relaxed in r²SCAN+rVV10 within its structure type, after a rough relaxation in PBEsol. Its band edges against the vacuum are HSE06's, with r²SCAN's shift by spin–orbit coupling. A slightly strained common cell, relaxed in r²SCAN+rVV10, adds the dipole that joining makes. It stands for a twisted or incommensurate stack, on which the spacing and binding depend. The sheets' mixing of states and screening of each other are left out, as are excitons, and an alloy is one ordered cell. All is in VASP, without spin polarisation.", "check_against_measurements": {"summary": "Five measured barriers for electrons, all between dichalcogenides of Mo, W or Pt, were missed by 0.07 eV on average, and the difference between two that share a sheet by 0.13 eV, against 0.29 for predicting no change. Three are differences of excitons' energies that neglect their binding, so are probably too small (Baranowski 2017, Catanzaro 2023, Zhao 2024), one is converted from a valence offset (Li 2021, with Goryca 2019's gaps), and the only one from tunnelling spectra was missed by 0.26 eV (Zhang 2025). No polar sheet, no sheet of Zr, Hf or Pd, and no gap or binding energy was checked.", "properties": {"barrier for electrons": {"bar": "missed, with only five measured junctions and four independent changes, where it asks for six of each (their error in a change was 0.13 eV, against 0.29 for predicting none)", "least_change_taken_as_resolved": "0.3 eV"}}, "failed": {"barrier for holes": "an error in a change of 1.12 eV, against a bar of 0.35 and 1.07 for predicting no change, mostly through three doubtful measurements among nine"}}, "caution": "Some of these results are doubtful; see the notes after them.", "first": {"name": "WTeS", "formula": "WTeS", "structure_type": "trigonal prisms, like MoS₂", "edges_against_the_facing_vacuum_eV": {"r2SCAN": {"valence": -5.868, "conduction": -4.512}, "HSE06": {"valence": -6.12, "conduction": -4.383}, "HSE06_with_spin_orbit_shift": {"valence": -6.078, "conduction": -4.428}}, "edges_in_this_cell's_zone": ["0.06 Å⁻¹ from Γ", "K"], "gap_eV": 1.649, "least_direct_gap_eV": 1.746, "vacuum_rise_from_far_to_facing_side_eV": 1.481, "before_relaxing": {"symbols": ["S", "W", "Te"], "cell": [[3.1702, 0.0, 0.0], [-1.5851, 2.745474, 0.0], [0.0, 0.0, 17.635568]], "positions": [[0.0, 1.830316, 7.0], [0.0, 0.0, 8.583144], [0.0, 1.830316, 10.635568]]}, "relaxed": {"symbols": ["S", "W", "Te"], "cell": [[3.349885, 0.0, 0.0], [-1.674943, 2.901086, 0.0], [0.0, 0.0, 17.371237]], "positions": [[-0.0, 1.934057, 7.0], [-0.0, 0.0, 8.476005], [-0.0, 1.934057, 10.371237]]}}, "second": {"name": "MoTeS", "formula": "MoTeS", "structure_type": "trigonal prisms, like MoS₂", "edges_against_the_facing_vacuum_eV": {"r2SCAN": {"valence": -6.036, "conduction": -4.918}, "HSE06": {"valence": -6.316, "conduction": -4.807}, "HSE06_with_spin_orbit_shift": {"valence": -6.302, "conduction": -4.812}}, "edges_in_this_cell's_zone": ["0.06 Å⁻¹ from Γ", "K"], "gap_eV": 1.49, "least_direct_gap_eV": 1.747, "vacuum_rise_from_far_to_facing_side_eV": 1.564, "before_relaxing": {"symbols": ["S", "Mo", "Te"], "cell": [[3.1571, 0.0, 0.0], [-1.57855, 2.734129, 0.0], [0.0, 0.0, 17.622371]], "positions": [[-0.0, 1.822753, 7.0], [0.0, 0.0, 8.576602], [-0.0, 1.822753, 10.622371]]}, "relaxed": {"symbols": ["S", "Mo", "Te"], "cell": [[3.353592, 0.0, 0.0], [-1.676796, 2.904296, 0.0], [0.0, 0.0, 17.358721]], "positions": [[-0.0, 1.936197, 7.0], [-0.0, 0.0, 8.468787], [-0.0, 1.936197, 10.358721]]}}, "alignment": "type II, with electrons in MoTeS and holes in WTeS, 1.31 eV apart", "barriers_from_first_into_second_eV": {"electron": -0.338, "hole": 0.178}, "stack": {"principal_strains": [[0.0006, 0.0006], [-0.0006, -0.0006]], "spacing_A": 3.326, "rigid_binding_meV_per_A2": 17.84, "rise_of_second_sheet_by_the_dipole_eV": 0.046, "before_relaxing": {"symbols": ["S", "W", "Te", "S", "W", "Te", "S", "W", "Te", "S", "W", "Te", "S", "W", "Te", "S", "W", "Te", "S", "W", "Te", "S", "Mo", "Te", "S", "Mo", "Te", "S", "Mo", "Te", "S", "Mo", "Te", "S", "Mo", "Te", "S", "Mo", "Te", "S", "Mo", "Te"], "cell": [[8.867868, 0.0, 0.0], [-4.433933, 7.679799, 0.0], [0.0, 0.0, 24.131958]], "positions": [[3.800515, 0.73141, 10.371237], [5.700773, 1.097114, 8.895232], [3.800515, 0.73141, 7.0], [3.167097, 4.022752, 10.371237], [5.067354, 4.388457, 8.895232], [3.167097, 4.022752, 7.0], [0.63342, 1.828524, 10.371237], [2.533677, 2.194228, 8.895232], [0.63342, 1.828524, 7.0], [2.533678, 7.314095, 10.371237], [0.0, 0.0, 8.895232], [2.533678, 7.314095, 7.0], [1e-06, 5.119867, 10.371237], [1.900258, 5.485571, 8.895232], [1e-06, 5.119867, 7.0], [6.334192, 2.925638, 10.371237], [-0.633419, 3.291343, 8.895232], [6.334192, 2.925638, 7.0], [-3.167095, 6.216981, 10.371237], [-1.266838, 6.582685, 8.895232], [-3.167095, 6.216981, 7.0], [2.210258, 4.924162, 13.773237], [1.576839, 6.752685, 15.242024], [2.210258, 4.924162, 17.131958], [4.743934, 2.729933, 13.773237], [4.110515, 4.558457, 15.242024], [4.743934, 2.729933, 17.131958], [7.277611, 0.535705, 13.773237], [6.644192, 2.364228, 15.242024], [7.277611, 0.535705, 17.131958], [-0.956838, 3.827048, 13.773237], [-1.590257, 5.655571, 15.242024], [-0.956838, 3.827048, 17.131958], [1.576838, 1.632819, 13.773237], [0.943419, 3.461343, 15.242024], [1.576838, 1.632819, 17.131958], [-0.323419, 7.11839, 13.773237], [3.477096, 1.267114, 15.242024], [-0.323419, 7.11839, 17.131958], [5.377354, 6.021276, 13.773237], [0.31, 0.17, 15.242024], [5.377354, 6.021276, 17.131958]]}, "relaxed": {"symbols": ["S", "W", "Te", "S", "W", "Te", "S", "W", "Te", "S", "W", "Te", "S", "W", "Te", "S", "W", "Te", "S", "W", "Te", "S", "Mo", "Te", "S", "Mo", "Te", "S", "Mo", "Te", "S", "Mo", "Te", "S", "Mo", "Te", "S", "Mo", "Te", "S", "Mo", "Te"], "cell": [[8.867868, 0.0, 0.0], [-4.433933, 7.679799, 0.0], [0.0, 0.0, 24.057086]], "positions": [[3.799338, 0.733366, 10.373056], [5.700611, 1.097486, 8.89583], [3.800538, 0.731341, 7.000655], [3.167666, 4.021644, 10.372419], [5.067491, 4.38751, 8.895078], [3.167275, 4.022695, 7.000535], [0.62916, 1.830945, 10.369285], [2.533565, 2.194097, 8.895111], [0.633539, 1.828005, 7.000491], [2.531286, 7.308752, 10.369257], [-0.000632, 0.000222, 8.895967], [2.534131, 7.314463, 7.000552], [0.001254, 5.120448, 10.373675], [1.900196, 5.484466, 8.894222], [-4.6e-05, 5.119966, 7.000493], [6.336521, 2.925869, 10.374102], [-0.634048, 3.292317, 8.894335], [6.333961, 2.92564, 7.000738], [-3.163469, 6.218101, 10.36241], [-1.265236, 6.583231, 8.894329], [-3.167473, 6.217076, 7.0], [2.208033, 4.927252, 13.694126], [1.577186, 6.752922, 15.165761], [2.210363, 4.923906, 17.056281], [4.74274, 2.729554, 13.693083], [4.109233, 4.557817, 15.166358], [4.743979, 2.730048, 17.056364], [7.278009, 0.541214, 13.698565], [6.644004, 2.365186, 15.166647], [7.27793, 0.535325, 17.056677], [-0.957368, 3.825201, 13.693477], [-1.589735, 5.655027, 15.165803], [-0.956867, 3.827227, 17.056112], [1.582174, 1.631645, 13.698038], [0.943296, 3.46143, 15.165072], [1.576489, 1.632726, 17.056521], [-0.322937, 7.116351, 13.69432], [3.477666, 1.266378, 15.166551], [-0.323354, 7.11832, 17.056221], [5.374687, 6.018722, 13.705589], [0.310219, 0.170538, 15.1661], [5.377323, 6.021564, 17.057086]]}}, "notes_on_the_results": {"warnings": ["One barrier is too near zero for this method to settle the type of alignment."]}, "run_times": ["r²SCAN+rVV10 relaxation of a free sheet in VASP, on 10×10 k-points, 2 runs (3 atoms): 247 to 472 s each on 16 vCPUs (Intel Xeon).", "r²SCAN and HSE06 bands of a free sheet in VASP, on 18×18 k-points, 2 runs (3 atoms): 262 to 421 s each on 16 vCPUs (AMD EPYC, Intel Xeon).", "r²SCAN bands of a free sheet with spin–orbit coupling in VASP, on 36×36 k-points, 2 runs (3 atoms): 406 to 470 s each on 16 vCPUs (Intel Xeon).", "r²SCAN+rVV10 search for the stack's spacing in VASP, on 3×3 k-points (42 atoms): 1,906 s on 16 vCPUs (AMD EPYC).", "r²SCAN+rVV10 relaxation of the stack in VASP, on 3×3 k-points (42 atoms): 1,121 s on 16 vCPUs (AMD EPYC).", "r²SCAN+rVV10 energy and dipole of the stack in VASP, on 3×3 k-points (42 atoms): 358 s on 16 vCPUs (AMD EPYC).", "r²SCAN+rVV10 energy and dipole of the stack's lower sheet in VASP, on 3×3 k-points (21 atoms): 372 s on 16 vCPUs (Intel Xeon).", "r²SCAN+rVV10 energy and dipole of the stack's upper sheet in VASP, on 3×3 k-points (21 atoms): 525 s on 16 vCPUs (AMD EPYC)."]}